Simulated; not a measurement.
{"title": "On α-AlF₃(01-12) with one added AlF₃ unit, one Al atom takes 1 CF₃COO in exchange for the surface's halide", "sort": "ligand exchange", "process": "A model of a step in thermal atomic layer etching. Materials and reagents are varied systematically, so this pair needn't be a known or workable etch.", "surface": "α-AlF₃(01-12) with one added AlF₃ unit. The reacting atom is the added Al. It starts with 5 F as neighbours, of which 1 F is terminal.", "notation": "Each energy is that of its equation's right side less the left, so it's negative where energy is released. What isn't in square brackets is a gas.", "series": [{"series": "On fluorides and fluorinated surfaces, a metal atom takes 1 CF₃COO in exchange for the surface's halide", "what_changes": "the surface", "here": "α-AlF₃(01-12) with one added AlF₃ unit"}, {"series": "On surfaces of AlF₃, a metal atom takes 1 CF₃COO in exchange for the surface's halide", "what_changes": "the face or the site", "here": "α-AlF₃(01-12) with one added AlF₃ unit"}, {"series": "On α-AlF₃(01-12) with one added AlF₃ unit, one Al atom takes 1 of an anionic ligand in exchange for the surface's halide", "what_changes": "the ligand", "here": "CF₃COO"}, {"series": "On α-AlF₃(01-12) with one added AlF₃ unit, one Al atom takes one CF₃COO after another", "what_changes": "their number", "here": 1}], "method": {"slab": "The slab was cut from the crystal, at r²SCAN+rVV10's lattice, as a stoichiometric and nonpolar one whose ending the learned potential PET-MAD chose. Both its sides were relaxed in r²SCAN+rVV10 before its lowest atoms were held. One formula unit was then put on top, in the lowest place that the potential found, as a model of a rough surface. For this record DFT relaxed all but the 56 held atoms of the slab's 196 (Al₄₉F₁₄₇), in a periodic cell of 13.87 by 13.87 Å at 88° (1.92 nm²) that is 32.5 Å high.", "dft": "Plane-wave PAW DFT in our DFT code, with a cutoff of 570 eV (around which the plane waves fade out), the Γ point alone, Gaussian smearing of 0.02 eV and a dipole correction. Each gas is one molecule in a box, at the same cutoff. Structures were converged on r²SCAN+rVV10's own forces, to 0.03 eV/Å unless a doubt says otherwise, by our optimiser, in which a learned potential only chooses the next point. Each energy is then a single point with a search for lower electronic states, magnetic ones included. The values in HSE06-D3(BJ), rev-vdW-DF2, RPBE and ωB97M-V are such single points on r²SCAN+rVV10's structures, and not those methods' own minima or saddles. RPBE has no dispersion term, so can put a state that dispersion binds, as it does a large adsorbed molecule, far too high.", "search": "Each changed surface was searched with the potential PET-MAD-S 1.6, learned from r²SCAN without spin, with D3(BJ) added, in 144 to 480 relaxations from random starts, short hot dynamics, ligands placed anew and hops of anions. Only forms in which every ligand is whole and bonded to the reacting atom, and no other metal atom has moved by over 1.6 Å, were counted. Those counts include a deeper search, from new starts and with more moves of anions, for the surface without its Al atom and 3 F. The vacancy was also searched without the limit on moves, which gained 0.1 eV at most. More starts were then made from these states' forms and their relatives' (with other ligands, or more or fewer, on this slab or a like one), and most were first relaxed and ranked with a second learned potential. Such a start led DFT to the given form of [the surface with 1 CF₃COO on its Al atom and 1 F fewer]. This record's counts and times leave out that ranking, and the starts that weren't kept. Molecules' shapes and spins were searched with the learned potential OrbMol-v2. DFT relaxed the lowest one or few of each, and its own lowest is given. A lower form may exist.", "crystal": "The bulk crystal is AlF₃ in the space group R-3c, relaxed in r²SCAN+rVV10, with a 5×5×5 mesh of k-points."}, "known_errors": ["This sort missed our check against the temperatures at which chlorosilanes and TiCl₄ begin to etch fluoride powders, which tests only an order. Over 17 cases, the energy of an atom's whole removal from one flat face in r²SCAN+rVV10 put 28 of 38 like pairs (74%) in the measured order, where the mark was 75% and chance gives 50%. Those cases rest on seven slabs, and no other ligand or sort of surface was tested.", "A search with twice the effort and another seed led DFT to a form of one of the changed surfaces over 0.1 eV lower in 11 of 46 repeated cases (by up to 1.33 eV). Those repeats were made without any deeper search. On halides, slabs with 1.5 to 2.1 times the atoms changed 12 cases' energies by 0.076 eV on average (2.1% of their mean size), and by at most 0.22. VASP, on the same structures and where it found the same total moments, changed 26 cases' energies by 0.035 eV on average (1.3% of their mean size), and by at most 0.18. A finer k-mesh changed 24 cases' energies by 0.007 eV on average (0.2% of their mean size), and by at most 0.08.", "With two or more ligands on the atom, one search alone can miss a far lower form. ", "Molecules and crystals passed our check of the changes between like cases, against measured or tabulated enthalpies, which include the vibrations that these energies lack. r²SCAN+rVV10's mean errors, with their shares of the enthalpies' mean size, were 0.17 eV (5%) for 19 sublimations of halides, 0.10 eV (9%) for 13 gaseous dimers and adducts, 0.31 eV (33%) for 9 gas reactions that each exchange two to four F for Cl (half of it from InF₃ alone) and 0.33 eV (35%) for 4 reactions that form gaseous acetylacetonates. In the first two groups its values mostly lie above the enthalpies. On r²SCAN+rVV10's structures the four shares were 4, 8, 50 and 52% in HSE06-D3(BJ); 11, 10, 39 and 46% in rev-vdW-DF2; 43, 42, 41 and 53% in RPBE; 4, 5, 35 and 24% in ωB97M-V.", "Energies are electronic ones, extrapolated to no smearing, with no zero-point, thermal or entropy terms and no spin–orbit coupling. They hold for this slab and coverage, and the slab's size wasn't varied for this case.", "These are differences between minima. No barrier was calculated, nor any decomposition of the ligands, and each gas is the one written molecule, though some would condense or form larger ones."], "values": [{"quantity": "energy to take up the last ligand from its acid", "definition": "[the starting surface] + CF₃COOH → [the surface with 1 CF₃COO on its Al atom and 1 F fewer] + HF", "eV": {"r²SCAN+rVV10": -0.5, "HSE06-D3(BJ)": -0.5, "rev-vdW-DF2": -0.5, "RPBE": -0.12, "ωB97M-V": -0.56}, "agreement": "The 4 methods with dispersion agree on the sign, and span 0.06 eV, or 12% of r²SCAN+rVV10's value. RPBE, without dispersion, has the same sign as r²SCAN+rVV10."}, {"quantity": "energy for the atom to leave with its ligands", "definition": "[the surface with 1 CF₃COO on its Al atom and 1 F fewer] → [the surface without its Al atom and 3 F] + AlF₂(CF₃COO)", "eV": {"r²SCAN+rVV10": 3.78, "HSE06-D3(BJ)": 3.46, "rev-vdW-DF2": 3.2, "RPBE": 1.86, "ωB97M-V": 3.67}, "agreement": "The 4 methods with dispersion agree on the sign, and span 0.58 eV, or 15% of r²SCAN+rVV10's value. RPBE, without dispersion, has the same sign as r²SCAN+rVV10."}, {"quantity": "energy for the atom to leave as its plain halide", "definition": "[the starting surface] → [the surface without its Al atom and 3 F] + AlF₃", "eV": {"r²SCAN+rVV10": 3.51, "HSE06-D3(BJ)": 3.19, "rev-vdW-DF2": 2.85, "RPBE": 1.82, "ωB97M-V": 3.32}, "agreement": "The 4 methods with dispersion agree on the sign, and span 0.66 eV, or 19% of r²SCAN+rVV10's value. RPBE, without dispersion, has the same sign as r²SCAN+rVV10."}, {"quantity": "energy of the whole removal from this site", "definition": "[the starting surface] + CF₃COOH → [the surface without its Al atom and 3 F] + AlF₂(CF₃COO) + HF", "eV": {"r²SCAN+rVV10": 3.28, "HSE06-D3(BJ)": 2.96, "rev-vdW-DF2": 2.7, "RPBE": 1.74, "ωB97M-V": 3.11}, "agreement": "The 4 methods with dispersion agree on the sign, and span 0.58 eV, or 18% of r²SCAN+rVV10's value. RPBE, without dispersion, has the same sign as r²SCAN+rVV10."}, {"quantity": "energy of the whole removal from the bulk crystal", "definition": "[one Al atom's share of the bulk crystal] + CF₃COOH → AlF₂(CF₃COO) + HF", "eV": {"r²SCAN+rVV10": 3.19, "HSE06-D3(BJ)": 2.91, "rev-vdW-DF2": 2.68, "RPBE": 1.74, "ωB97M-V": 3.05}, "agreement": "The 4 methods with dispersion agree on the sign, and span 0.51 eV, or 16% of r²SCAN+rVV10's value. RPBE, without dispersion, has the same sign as r²SCAN+rVV10."}], "notes": ["In the search for the surface with 1 CF₃COO on its Al atom and 1 F fewer, the learned potential met a form 0.56 eV below the given one, in which a ligand was no longer bonded to the reacting atom, and which DFT didn't calculate. That form was passed over, so the state may be metastable.", "With 1 CF₃COO, the Al atom has moved 4.6 Å from its site."], "states": {"about": "All of these are r²SCAN+rVV10's, unless a key names another method. An atom's number is its place in the cell, and a bonded neighbour is any atom within about 1.3 times the sum of the covalent radii. A slab's gap and edges are those of the whole thin slab at its k-points, surface states and underside included, so they aren't the material's own. Where a molecule has no bound empty level, its LUMO is a state of its box. The dipole is the whole cell's, and is positive where its positive end is on top. Numbers differ from state to state. Positions are those of the reacting atom, its ligands and their bonded neighbours, or of the atoms around a vacancy, with the vacuum along +z.", "each": [{"state": "the starting surface", "formula": "Al₄₉F₁₄₇", "bonded_neighbours_Å": {"Al193": "F195 1.63, F181 1.83, F196 1.84, F194 1.84, F183 1.85"}, "bonds_that_tie_it_to_the_surface_Å": {"Al193": [1.83, 1.84, 1.84, 1.85]}, "bader_charges_e": {"Al193": 2.64}, "gap_eV": {"r²SCAN+rVV10": 6.67, "HSE06-D3(BJ)": 8.11}, "band_edges_from_the_vacuum_eV": {"r²SCAN+rVV10": {"highest_filled": -9.94, "lowest_empty": -3.27}, "HSE06-D3(BJ)": {"highest_filled": -11.13, "lowest_empty": -3.02}}, "dipole_e_Å": 0.18, "positions_Å": "F181 3.50 0.83 16.38; F183 1.04 3.36 16.57; Al193 2.30 2.06 16.99; F194 1.07 0.82 16.41; F195 2.34 2.02 18.61; F196 3.59 3.25 16.41"}, {"state": "the surface with 1 CF₃COO on its Al atom and 1 F fewer", "formula": "Al₄₉C₂O₂F₁₄₉", "other_starts_relaxed_by_dft_lie_higher_by_eV": [0.3, 0.35, 0.36, 0.38], "bonded_neighbours_Å": {"Al193": "F195 1.62, F194 1.72, F178 1.76, O202 1.74"}, "bonds_that_tie_it_to_the_surface_Å": {"Al193": [1.72, 1.76]}, "ligands'_bonds_to_metal_atoms_Å": ["CF₃COO: O196–Al47 1.87, O202–Al193 1.74"], "rise_from_its_starting_place_Å": 0.5, "bader_charges_e": {"Al193": 2.63, "O196": -1.3, "O202": -1.4, "sum over the ligands": -0.85}, "gap_eV": {"r²SCAN+rVV10": 5.79, "HSE06-D3(BJ)": 7.45}, "band_edges_from_the_vacuum_eV": {"r²SCAN+rVV10": {"highest_filled": -9.7, "lowest_empty": -3.91}, "HSE06-D3(BJ)": {"highest_filled": -10.89, "lowest_empty": -3.44}}, "dipole_e_Å": 0.51, "positions_Å": "Al47 0.45 0.37 14.67; F178 -3.12 0.85 16.53; Al193 -2.25 2.04 17.49; F194 -2.43 3.38 16.43; F195 -2.98 2.28 18.92; O196 0.84 0.13 16.48; C197 0.36 0.61 17.51; C198 1.05 0.28 18.85; F199 1.65 1.39 19.29; F200 1.94 -0.68 18.71; F201 0.13 -0.09 19.74; O202 -0.65 1.37 17.59"}, {"state": "CF₃COOH", "formula": "C₂HO₂F₃", "bonded_neighbours_Å": {"H1": "O2 0.97"}, "bader_charges_e": {"H1": 0.61, "O8": -1.18}}, {"state": "HF", "formula": "HF", "bonded_neighbours_Å": {"H1": "F2 0.92"}, "bader_charges_e": {"H1": 0.72, "F2": -0.72}}, {"state": "the surface without its Al atom and 3 F", "formula": "Al₄₈F₁₄₄", "bonded_neighbours_Å": {"F180": "Al35 1.66", "F192": "Al45 1.66", "Al45": "F192 1.66, F173 1.84, F169 1.84, F182 1.85, F174 1.86, F168 1.90", "Al34": "F150 1.73, F173 1.76, F149 1.76, F148 1.76, F152 1.76", "Al47": "F146 1.73, F65 1.75, F169 1.76, F145 1.76, F175 1.76", "F182": "Al16 1.76, Al45 1.85", "Al16": "F101 1.73, F102 1.75, F100 1.76, F182 1.76, F103 1.76"}, "gap_eV": {"r²SCAN+rVV10": 6.76, "HSE06-D3(BJ)": 8.2}, "dipole_e_Å": 0.0, "positions_Å": "Al16 -2.95 3.88 14.53; Al34 3.98 3.88 14.53; Al45 0.55 3.86 14.92; Al47 0.38 0.41 14.53; F180 3.59 0.81 16.50; F182 -1.21 4.09 14.41; F192 0.24 4.27 16.49"}, {"state": "AlF₂(CF₃COO)", "formula": "AlC₂O₂F₅", "bonded_neighbours_Å": {"Al1": "F2 1.63, F3 1.63, O10 1.89, O4 1.89, C5 2.19"}, "bader_charges_e": {"Al1": 2.59, "F2": -0.87, "F3": -0.87, "O4": -1.29, "O10": -1.3}, "homo_lumo_gap_eV": {"r²SCAN+rVV10": 6.34, "HSE06-D3(BJ)": 7.75}, "positions_Å": "Al1 7.69 8.94 8.23; F2 6.38 8.87 7.25; F3 7.65 9.66 9.69; O4 9.30 9.24 7.29; C5 9.56 8.03 7.55; C6 10.87 7.37 7.08; F7 11.62 8.23 6.40; F8 10.59 6.33 6.31; F9 11.55 6.95 8.15; O10 8.72 7.36 8.20"}, {"state": "AlF₃", "formula": "AlF₃", "bonded_neighbours_Å": {"Al1": "F4 1.63, F3 1.63, F2 1.63"}, "bader_charges_e": {"Al1": 2.6, "F4": -0.87}}]}, "run_times": ["r²SCAN+rVV10 relaxation in our DFT code, with the learned potential PET-MAD choosing the steps, 8 runs (192 to 202 atoms): 95 to 551 s each on 16 vCPUs (AMD EPYC, AMD EPYC 9755, Intel Xeon).", "r²SCAN+rVV10 single point in our DFT code, with a search for lower electronic states, 8 runs (192 to 202 atoms): 101 to 245 s each on 16 vCPUs (AMD EPYC, AMD EPYC 9755, Intel Xeon).", "search for low forms with the learned potential PET-MAD and D3(BJ), 5 runs (192 to 202 atoms): 3,117 to 7,269 s each on 16 vCPUs (AMD EPYC).", "search for low forms with the learned potential PET-MAD and D3(BJ) (196 atoms): 4,768 s on 32 vCPUs (AMD EPYC).", "rev-vdW-DF2 single point in our DFT code, with a search for lower electronic states, 4 runs (192 to 202 atoms): 75 to 204 s each on 16 vCPUs (AMD EPYC, AMD EPYC 9755).", "RPBE single point in our DFT code, with a search for lower electronic states, 4 runs (192 to 202 atoms): 63 to 153 s each on 16 vCPUs (AMD EPYC, AMD EPYC 9755, Intel Xeon).", "HSE06-D3(BJ) single point in our DFT code, with a search for lower electronic states (196 atoms): 17 s on one H200.", "ωB97M-V single point in our DFT code, with a search for lower electronic states (196 atoms): 52 s on one H200.", "HSE06-D3(BJ) single point in our DFT code, with a search for lower electronic states (202 atoms): 20 s on one H100.", "ωB97M-V single point in our DFT code, with a search for lower electronic states (202 atoms): 78 s on one H100.", "search for a molecule's low forms with the learned potential OrbMol-v2, 4 runs (2 to 10 atoms): 16 to 25 s each on 8 vCPUs (AMD EPYC).", "r²SCAN+rVV10 relaxation of a molecule in our DFT code, with the learned potential OrbMol-v2 choosing the steps, 4 runs (2 to 10 atoms): 12 to 46 s each on 16 vCPUs (AMD EPYC, Intel Xeon).", "r²SCAN+rVV10 single point of a molecule in our DFT code, with a search for lower electronic states, 4 runs (2 to 10 atoms): 29 to 45 s each on 8 vCPUs (AMD EPYC).", "rev-vdW-DF2 single point of a molecule in our DFT code, with a search for lower electronic states, 4 runs (2 to 10 atoms): 18 to 60 s each on 8 vCPUs (AMD EPYC, Intel Xeon).", "RPBE single point of a molecule in our DFT code, with a search for lower electronic states, 4 runs (2 to 10 atoms): 9 to 91 s each on 8 vCPUs (AMD EPYC, Intel Xeon).", "HSE06-D3(BJ) single point of a molecule in our DFT code, with a search for lower electronic states (8 atoms): 15 s on one H200.", "ωB97M-V single point of a molecule in our DFT code, with a search for lower electronic states (8 atoms): 19 s on one H200.", "HSE06-D3(BJ) single point of a molecule in our DFT code, with a search for lower electronic states, 2 runs (2 to 4 atoms): 19 to 20 s each on 8 vCPUs (AMD EPYC).", "ωB97M-V single point of a molecule in our DFT code, with a search for lower electronic states, 2 runs (2 to 4 atoms): 63 to 66 s each on 8 vCPUs (AMD EPYC).", "HSE06-D3(BJ) single point in our DFT code, with a search for lower electronic states, 2 runs (192 atoms): 418 to 428 s each on 16 vCPUs (AMD EPYC).", "ωB97M-V single point in our DFT code, with a search for lower electronic states, 2 runs (192 atoms): 1,727 to 2,219 s each on 16 vCPUs (AMD EPYC).", "HSE06-D3(BJ) single point of a molecule in our DFT code, with a search for lower electronic states (10 atoms): 50 s on 16 vCPUs (Intel Xeon 6975P-C).", "ωB97M-V single point of a molecule in our DFT code, with a search for lower electronic states (10 atoms): 99 s on 16 vCPUs (Intel Xeon).", "r²SCAN+rVV10 single point of the bulk crystal in our DFT code, with a search for lower electronic states (8 atoms): 4 s on 16 vCPUs (AMD EPYC).", "rev-vdW-DF2 single point of the bulk crystal in our DFT code, with a search for lower electronic states (8 atoms): 4 s on 16 vCPUs (AMD EPYC).", "RPBE single point of the bulk crystal in our DFT code, with a search for lower electronic states (8 atoms): 3 s on 16 vCPUs (AMD EPYC).", "HSE06-D3(BJ) single point of the bulk crystal in our DFT code, with a search for lower electronic states (8 atoms): 42 s on 16 vCPUs (AMD EPYC).", "ωB97M-V single point of the bulk crystal in our DFT code, with a search for lower electronic states (8 atoms): 23 s on one H200."]}